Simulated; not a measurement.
{"formula": "Rb3NiNp2O9", "space_group": "P-3m1", "property": "relaxed structure and formation energy", "method": {"name": "r²SCAN+U (U = 2.4 eV on Ni)", "program": "dft", "known_error": "On oxides and halides with a U in our tests, it missed measured formation enthalpies by 0.03 eV per atom and volumes by 1% on average."}, "notes": ["A learned potential took the relaxation's first steps, and DFT finished it. No distortion of lower symmetry was looked for, except any that an order of spins or orbitals brings, so the crystal may be unstable against one.", "The values with spin–orbit coupling rest on a further run, with no atom moved and the spins started along c. All the others leave it out. With Pa to Cm we haven't tested the coupling's effect on the formation energy against measurement, and it can differ much between functionals and between programs.", "The hull is built from a list of measured and predicted phases of these elements, in the same method. Most of those were relaxed by a learned potential and then loosely by DFT, which in a few left the potential's cell as it was.", "The energies of the metals with a U, and of O₂, F₂ and Cl₂, each have a shift that is fitted to measured formation enthalpies.", "The states at the Fermi level are averaged over about 0.1 eV.", "A label such as Rb1 counts that element's sites, in the structure's order.", "The formation energy is relative to bcc Rb, Ni's fitted energy, α-Np and O₂'s fitted energy.", "Our list of phases has no other structure of this formula, so none was compared.", "A partly filled 5f shell has several states in r²SCAN, and a calculation can end in one that is up to 0.1 eV per atom above the lowest, with another gap and another ranking of the magnetic orders.", "The moments on neptunium are the spins alone, without the orbital moment, which opposes the spin and is usually as large or larger. The real moments on neptunium, and their order, may be quite different, or they may vanish.", "Neptunium has no stable isotope, so this crystal is radioactive.", "r²SCAN+U can choose the wrong magnetic order, or give one to a crystal that really has none."], "caution": "Some of these results are doubtful; see the notes after them.", "structure": {"cell": {"a": 5.905, "c": 7.253}, "sites": [["Rb", "1a", 0, 0, 0], ["Rb", "2d", "1/3", "2/3", 0.3404], ["Ni", "1b", 0, 0, 0.5], ["Np", "2d", "1/3", "2/3", 0.823], ["O", "3e", 0.5, 0, 0], ["O", "6i", 0.172, 0.828, 0.6721]], "relaxed_in": "r²SCAN+U (U = 2.4 eV on Ni)", "before_relaxation": {"source": "a calculated one from the Alexandria database", "space_group": "P-3m1", "cell": {"a": 5.978, "c": 7.34}, "sites": [["Rb", "1a", 0, 0, 0], ["Rb", "2d", "1/3", "2/3", 0.3411], ["Ni", "1b", 0, 0, 0.5], ["Np", "2d", "1/3", "2/3", 0.8249], ["O", "3e", 0.5, 0, 0], ["O", "6i", 0.173, 0.827, 0.6737]]}}, "values": {"formation_energy_eV_per_atom": -2.458, "energy_above_hull_meV_per_atom": 103, "band_gap_eV": 0.0, "states_at_fermi_level_per_eV_per_atom": 0.74, "unenhanced_sommerfeld_coefficient_mJ_per_K2_per_mol_of_atoms": 1.76, "density_g_per_cm3": 7.07, "volume_Å3_per_atom": 14.6, "magnetic_order": "antiferromagnetic", "kind_of_order_is_decided_in_this_method": true, "net_moment_μB_per_formula_unit": 0.0, "formation_energy_with_spin_orbit_eV_per_atom": -2.501, "band_gap_with_spin_orbit_eV": 0.0, "states_at_fermi_level_with_spin_orbit_per_eV_per_atom": 0.74, "dimensions_of_bonding": 3, "is_polar": false, "nearest_neighbours_Å": {"Np–O": 1.98, "Ni–O": 2.16, "Rb–O": 2.92}, "neighbours": {"Rb1": "12 O (6 at 2.95 and 6 at 2.96 Å) [RbO₁₂ cuboctahedron]", "Rb2": "12 O (3 at 2.92, 6 at 2.95 and 3 at 3.00 Å) [RbO₁₂ cuboctahedron]", "Ni": "6 O at 2.16 Å [NiO₆ octahedron]", "Np": "6 O (3 at 1.98 and 3 at 2.13 Å) [NpO₆ octahedron]", "O1": "2 Np at 2.13 Å (180° apart) and 4 Rb (2 at 2.95 and 2 at 3.00 Å)", "O2": "1 Np at 1.98 Å, 1 Ni at 2.16 Å and 4 Rb (1 at 2.92, 2 at 2.95 and 1 at 2.96 Å)"}, "shortest_distances_of_other_pairs_Å": {"Rb–Np": 3.5, "Rb–Ni": 3.6}, "lowest_mixture_of_other_formulas": [{"formula": "Rb2NpO4", "space_group": "I4/mmm", "share_of_atoms": 0.467, "formation_energy_eV_per_atom": -2.792, "structure_is_from": "the Materials Project"}, {"formula": "RbNpO4", "space_group": "P2_1/c", "share_of_atoms": 0.286, "formation_energy_eV_per_atom": -2.73, "structure_is_by_analogy": true}, {"formula": "Ni7O8", "space_group": "Fm-3m", "share_of_atoms": 0.143, "formation_energy_eV_per_atom": -1.166, "structure_is_from": "our own calculations"}, {"formula": "Rb2Np2O7", "space_group": "Imma", "share_of_atoms": 0.105, "formation_energy_eV_per_atom": -2.974, "structure_is_by_analogy": true}], "energy_above_that_mixture_meV_per_atom": 103}, "notes_on_the_results": {"notes": ["Through its 6 O, Ni shares corners with 6 Np. Through its 6 O, Np shares corners with 3 Ni and 3 Np (Np–O–Np 180°). That count leaves out Rb.", "Occupations of the d shells' natural orbitals, out of 1 for each spin, with U = 2.4 eV on Ni: Ni, majority 1.00 × 3, 0.99 × 2 and minority 0.99 × 3, 0.13 × 2.", "The electrons with a U may settle in several states, and this is the lowest that a search found in this cell.", "Any gap is under 0.05 eV. Its Fermi level lies less than 0.1 eV above a gap of about 0.4 eV, with 2 electrons between them for every 30 atoms, and less than 0.1 eV below a gap of about 1.4 eV, with 2 holes between them for every 30 atoms. r²SCAN puts the filled 5f levels of neptunium too high and the empty ones too low, which can close a gap.", "The crystal comes out as a metal with its U, which suits insulators: a U favours moments, and an order of charges or orbitals that would open a gap can be missed."]}, "run_times": {"relaxation_and_ground_state": ["The learned potential PET-OMat, first guess at the structure, which DFT may not use (15 atoms): 6 s on 4 vCPUs (AMD EPYC).", "r²SCAN+U single point, 11 runs: from 27 s (15 atoms, 72 k-points, spin-polarised, light settings) to 54 s (15 atoms, 4×4×4 k-mesh, spin-polarised) on 4 vCPUs (Intel Xeon), summing to 7.6 min.", "r²SCAN+U single point, 12 runs (spin-polarised): from 13 s (30 atoms, 50 k-points, light settings) to 80 s (30 atoms, 243 k-points) on 16 vCPUs (Intel Xeon), summing to 6.4 min.", "r²SCAN+U search for the lowest filling of the orbitals, 2 runs (spin-polarised, light settings): 26 s (30 atoms, 9 k-points) and 3.1 min (15 atoms, 18 k-points) on 4 vCPUs (Intel Xeon).", "r²SCAN+U relaxation (15 atoms, 240 k-points, spin-polarised, 7 steps): 69 s on 16 vCPUs (Intel Xeon).", "r²SCAN+U single point with band energies (30 atoms, 243 k-points, bands at 99 k-points, spin-polarised): 1.8 min on 16 vCPUs (Intel Xeon).", "r²SCAN+U single point with density of states (30 atoms, 50 k-points, 400-point k-mesh for the density of states, spin-polarised): 27 s on 16 vCPUs (Intel Xeon).", "r²SCAN+U+SOC single point with density of states (30 atoms, 50 k-points, 400-point k-mesh for the density of states): 12 min on 16 vCPUs (Intel Xeon).", "Together these used 6.7 vCPU-hours."]}}